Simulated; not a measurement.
{"material": "amorphous Si₀.₉B₀.₁O₁.₉₅ on InAs", "family": "amorphous insulators on silicon, germanium and other cubic channels", "design": {"channel": "InAs", "host": "Si", "guest": "B", "share": 0.1, "nitrogen": 0}, "what": "one periodic stack of amorphous Si₀.₉B₀.₁O₁.₉₅ and InAs(001), with two interfaces", "formula": "In48As40B6O127Si53", "method": "A stack is periodic, with two abrupt interfaces on InAs(001), and has no native oxide, interlayer, hydrogen or fixed charge. Both of the channel's faces end in In. The insulator has just enough extra anions to take the electrons of the faces' cut bonds. The insulator was melted and quenched between the faces by the learned potential PET-MAD, with every mass set to 25 u, under restraints that keep the channel whole, its back bonds free of anions, the anions apart and the film unpolarised. Then r²SCAN relaxed it for up to about eight steps at one k-point, with the channel's inner planes held, and lined up the two sides by the potentials at their atoms. The insulator's edges are medians over 6 cells of the glass alone, which PET-MAD quenched and r²SCAN relaxed. They are from PBE0 with 1/ε∞ of exact exchange, in one snapshot of PET-MAD's zero-point and 300 K vibrations. The channel's edges are HSE06's at r²SCAN's lattice, with the valence edge raised as spin–orbit coupling raises r²SCAN's. The code is our DFT code, but for the channel's lattice and spin–orbit shift and the glass's ε∞, which are VASP's.", "check_against_measurements": {"summary": "This method failed its check, against internal photoemission from one group on 12 channels and photoemission from seven groups on silicon. Between channels, a change in the insulator's conduction edge over the channel's valence edge was 0.68 eV off (root mean square), where 0.5 was allowed and predicting no change gives 0.70. A change of insulator was 0.69 eV off for electrons, against 0.64, and 0.87 for holes, against 0.92. Without silica, both were about twice as far off as predicting no change. Against internal photoemission, the conduction edges of insulators other than silica lay 0.5 eV too low on silicon, on average, and 0.5 eV too high on germanium. Barriers for holes were 0.7 eV too high on average, and Al₂O₃'s and HfO₂'s on silicon 0.9 to 2.3 eV too high. Nine of the alloy channels weren't compared, SiGe among them. The channel's gap, which the barrier for electrons subtracts, is unchecked, as are the density, the permittivity and the bonds.", "properties": {}}, "caveats": ["The potential feels no long-range field, and it sets where the ions near the interface end up, and so the interface's dipole. Melting eight pairs again in r²SCAN moved their mean barriers by up to 0.7 eV, and the standard errors leave that out.", "A stack has a gap if r²SCAN gives it over 0.3 eV at its one k-point. The others are averaged in, and the mean is unsound if they are the majority.", "By our own rule, a cell is partly crystallised if its cations' strongest Bragg peak is over half a perfect crystal's. Glassy ones have 0.15 to 0.4 of it, and some lie between.", "The hybrid's gaps of these glasses can miss those of real films by about 2 eV either way. Silica's is 9.9 eV against a measured 8.9 (Afanas'ev and Stesmans, 2000)."], "this_stack": {"electron_barrier_ev": 5.593, "hole_barrier_ev": 4.191, "r2scan_gap_at_one_k_point_ev": 1.273}, "mean_of_all_stacks": {"electron_barrier_ev": 5.255, "hole_barrier_ev": 4.529, "percent_with_a_gap": 80.0}, "partly_crystallised": false, "strongest_bragg_peak_of_the_cations": 0.194, "mean_atom_of_the_channel_faces": {"bonds_to_insulator_anions": 2.188, "bonds_to_insulator_cations": 0.25, "bonds_along_the_face": 0.0, "share_with_under_four_bonds": 0.062}, "largest_force_left_ev_angstrom": 0.315, "quench_ps": 13.8, "structure_from_learned_potential": {"lattice_angstrom": [[12.219, 0.0, 0.0], [0.0, 12.219, 0.0], [0.0, 0.0, 34.302]], "sites_fractional": [["In", 0.0089, 0.0243, 0.4496], ["In", 0.2725, 0.2544, 0.4384], ["In", 0.0206, 0.4999, 0.4245], ["In", 0.2567, 0.7371, 0.4426], ["In", 0.4966, 0.9819, 0.4449], ["In", 0.8326, 0.2778, 0.4593], ["In", 0.5158, 0.4799, 0.4417], ["In", 0.7533, 0.7269, 0.4534], ["As", 0.1347, 0.3548, 0.3871], ["As", 0.3955, 0.1221, 0.3999], ["As", 0.1341, 0.8842, 0.4049], ["As", 0.3964, 0.6245, 0.3993], ["As", 0.6578, 0.3647, 0.4038], ["As", 0.8668, 0.1238, 0.4035], ["As", 0.6385, 0.8666, 0.4059], ["As", 0.8771, 0.6363, 0.3982], ["In", 0.9877, 0.2375, 0.3535], ["In", 0.2534, 0.0009, 0.3563], ["In", 0.0092, 0.7623, 0.3566], ["In", 0.2601, 0.5069, 0.3551], ["In", 0.5188, 0.2622, 0.3566], ["In", 0.7468, 0.9987, 0.357], ["In", 0.5084, 0.7563, 0.3559], ["In", 0.7512, 0.5023, 0.3559], ["As", 0.125, 0.125, 0.3117], ["As", 0.375, 0.375, 0.3117], ["As", 0.125, 0.625, 0.3117], ["As", 0.375, 0.875, 0.3117], ["As", 0.625, 0.125, 0.3117], ["As", 0.875, 0.375, 0.3117], ["As", 0.625, 0.625, 0.3117], ["As", 0.875, 0.875, 0.3117], ["In", 0.0, 0.0, 0.2672], ["In", 0.25, 0.25, 0.2672], ["In", 0.0, 0.5, 0.2672], ["In", 0.25, 0.75, 0.2672], ["In", 0.5, 0.0, 0.2672], ["In", 0.75, 0.25, 0.2672], ["In", 0.5, 0.5, 0.2672], ["In", 0.75, 0.75, 0.2672], ["As", 0.125, 0.375, 0.2226], ["As", 0.375, 0.125, 0.2226], ["As", 0.125, 0.875, 0.2226], ["As", 0.375, 0.625, 0.2226], ["As", 0.625, 0.375, 0.2226], ["As", 0.875, 0.125, 0.2226], ["As", 0.625, 0.875, 0.2226], ["As", 0.875, 0.625, 0.2226], ["In", 0.0, 0.25, 0.1781], ["In", 0.25, 0.0, 0.1781], ["In", 0.0, 0.75, 0.1781], ["In", 0.25, 0.5, 0.1781], ["In", 0.5, 0.25, 0.1781], ["In", 0.75, 0.0, 0.1781], ["In", 0.5, 0.75, 0.1781], ["In", 0.75, 0.5, 0.1781], ["As", 0.125, 0.125, 0.1336], ["As", 0.375, 0.375, 0.1336], ["As", 0.125, 0.625, 0.1336], ["As", 0.375, 0.875, 0.1336], ["As", 0.625, 0.125, 0.1336], ["As", 0.875, 0.375, 0.1336], ["As", 0.625, 0.625, 0.1336], ["As", 0.875, 0.875, 0.1336], ["In", 0.9979, 0.0038, 0.0894], ["In", 0.2462, 0.2578, 0.089], ["In", 0.9919, 0.507, 0.0883], ["In", 0.2383, 0.7638, 0.0886], ["In", 0.4906, 0.0074, 0.0905], ["In", 0.7476, 0.2545, 0.0908], ["In", 0.4961, 0.5031, 0.0889], ["In", 0.7495, 0.7491, 0.0898], ["As", 0.1177, 0.3815, 0.0446], ["As", 0.3763, 0.1377, 0.045], ["As", 0.1112, 0.8862, 0.0399], ["As", 0.3752, 0.6441, 0.048], ["As", 0.6187, 0.3688, 0.0459], ["As", 0.8848, 0.1448, 0.0462], ["As", 0.6181, 0.8777, 0.0509], ["As", 0.8583, 0.6222, 0.0417], ["In", 0.9783, 0.2858, 0.996], ["In", 0.2312, 0.0376, 0.0018], ["In", 0.984, 0.7482, 0.9978], ["In", 0.2374, 0.5296, 0.0098], ["In", 0.5293, 0.2201, 0.9988], ["In", 0.7529, 0.0052, 0.0156], ["In", 0.5099, 0.7561, 0.0019], ["In", 0.7315, 0.4866, 0.9978], ["Si", 0.1868, 0.6407, 0.7013], ["O", 0.8589, 0.65, 0.7872], ["O", 0.6615, 0.4507, 0.5526], ["O", 0.5616, 0.0937, 0.651], ["O", 0.7963, 0.7168, 0.8584], ["O", 0.9243, 0.8269, 0.6361], ["O", 0.3435, 0.9288, 0.9829], ["O", 0.3812, 0.6246, 0.6061], ["Si", 0.9146, 0.4467, 0.9263], ["Si", 0.1241, 0.172, 0.93], ["Si", 0.9724, 0.4388, 0.5172], ["O", 0.6382, 0.6066, 0.4714], ["O", 0.8881, 0.8533, 0.8088], ["O", 0.658, 0.1004, 0.8978], ["O", 0.4912, 0.0368, 0.7199], ["O", 0.1019, 0.8707, 0.7878], ["O", 0.2043, 0.0249, 0.8258], ["O", 0.1869, 0.179, 0.9713], ["O", 0.1115, 0.1228, 0.6674], ["O", 0.6052, 0.3886, 0.7062], ["O", 0.9087, 0.9694, 0.9211], ["O", 0.8673, 0.7524, 0.9305], ["Si", 0.7558, 0.5801, 0.7725], ["Si", 0.304, 0.1071, 0.8163], ["O", 0.2028, 0.1881, 0.4896], ["O", 0.8984, 0.6683, 0.685], ["O", 0.6559, 0.0962, 0.9784], ["O", 0.0638, 0.5316, 0.5251], ["O", 0.3102, 0.1354, 0.6959], ["O", 0.5181, 0.5894, 0.5268], ["O", 0.4686, 0.5571, 0.7697], ["B", 0.8934, 0.2338, 0.9112], ["O", 0.0238, 0.3181, 0.5291], ["O", 0.8876, 0.3448, 0.8992], ["O", 0.1468, 0.3818, 0.4754], ["Si", 0.3605, 0.5094, 0.7489], ["O", 0.1892, 0.3814, 0.8532], ["O", 0.6732, 0.6684, 0.9154], ["O", 0.1536, 0.7589, 0.7199], ["Si", 0.0344, 0.431, 0.7022], ["Si", 0.5414, 0.4571, 0.5334], ["O", 0.3498, 0.284, 0.6102], ["Si", 0.237, 0.3509, 0.604], ["O", 0.9806, 0.9934, 0.5932], ["O", 0.9115, 0.4524, 0.6851], ["Si", 0.671, 0.9781, 0.8813], ["O", 0.0282, 0.9539, 0.8575], ["B", 0.6186, 0.1646, 0.6276], ["O", 0.1855, 0.8199, 0.8576], ["Si", 0.2497, 0.8995, 0.6337], ["Si", 0.135, 0.5588, 0.9387], ["Si", 0.431, 0.9752, 0.8652], ["Si", 0.9813, 0.3695, 0.7849], ["O", 0.2958, 0.4409, 0.7829], ["O", 0.8562, 0.9639, 0.5396], ["Si", 0.8235, 0.9686, 0.8051], ["O", 0.4422, 0.8003, 0.5602], ["Si", 0.0645, 0.5913, 0.8158], ["Si", 0.1835, 0.5227, 0.5456], ["O", 0.8663, 0.1338, 0.57], ["O", 0.3798, 0.9735, 0.9085], ["O", 0.0735, 0.8372, 0.9215], ["O", 0.4806, 0.758, 0.7959], ["O", 0.0543, 0.3881, 0.7466], ["O", 0.1808, 0.2221, 0.8917], ["O", 0.5489, 0.7606, 0.496], ["Si", 0.5158, 0.4666, 0.6846], ["O", 0.3705, 0.8957, 0.8349], ["Si", 0.1756, 0.7706, 0.9014], ["O", 0.3369, 0.097, 0.771], ["O", 0.8398, 0.7738, 0.5004], ["O", 0.2819, 0.601, 0.7306], ["O", 0.5651, 0.2411, 0.6052], ["O", 0.2475, 0.4606, 0.6314], ["Si", 0.8988, 0.1932, 0.833], ["O", 0.2473, 0.5012, 0.9518], ["O", 0.0808, 0.6544, 0.7749], ["O", 0.7987, 0.326, 0.5899], ["O", 0.7663, 0.2946, 0.5123], ["O", 0.2815, 0.7909, 0.9275], ["O", 0.6556, 0.1781, 0.7122], ["O", 0.9357, 0.2189, 0.6371], ["O", 0.2255, 0.6627, 0.6568], ["Si", 0.7512, 0.348, 0.7938], ["O", 0.4564, 0.9495, 0.5001], ["O", 0.3365, 0.4182, 0.4478], ["O", 0.8679, 0.4701, 0.5423], ["O", 0.1132, 0.0416, 0.9222], ["O", 0.1708, 0.5775, 0.446], ["Si", 0.0087, 0.8643, 0.6014], ["O", 0.9308, 0.4292, 0.4711], ["Si", 0.0954, 0.2632, 0.4939], ["B", 0.9013, 0.0292, 0.5677], ["O", 0.0977, 0.6276, 0.9789], ["Si", 0.2306, 0.0648, 0.6679], ["Si", 0.5405, 0.6417, 0.795], ["O", 0.3602, 0.8279, 0.6274], ["O", 0.9977, 0.6806, 0.842], ["O", 0.5522, 0.5957, 0.6814], ["B", 0.207, 0.2732, 0.8575], ["Si", 0.368, 0.7728, 0.8198], ["Si", 0.7707, 0.3799, 0.5481], ["O", 0.6695, 0.4678, 0.9427], ["Si", 0.8278, 0.878, 0.9387], ["O", 0.272, 0.539, 0.5103], ["O", 0.7679, 0.5461, 0.7278], ["O", 0.5265, 0.3965, 0.4927], ["O", 0.1877, 0.5723, 0.8306], ["Si", 0.7979, 0.6681, 0.902], ["O", 0.001, 0.1976, 0.469], ["O", 0.8935, 0.081, 0.8073], ["Si", 0.1316, 0.9175, 0.8307], ["O", 0.6554, 0.6645, 0.7749], ["Si", 0.4718, 0.3357, 0.6062], ["O", 0.8388, 0.8818, 0.9857], ["O", 0.7299, 0.1555, 0.6283], ["O", 0.6423, 0.299, 0.7745], ["Si", 0.4394, 0.744, 0.6029], ["O", 0.6909, 0.9701, 0.6987], ["Si", 0.3985, 0.1273, 0.731], ["O", 0.5634, 0.717, 0.6189], ["Si", 0.448, 0.584, 0.8677], ["Si", 0.2602, 0.589, 0.6199], ["B", 0.5698, 0.6511, 0.4993], ["O", 0.0457, 0.4671, 0.9273], ["O", 0.7298, 0.4777, 0.8017], ["O", 0.2569, 0.2264, 0.8263], ["O", 0.3756, 0.4801, 0.8541], ["O", 0.1376, 0.2669, 0.6107], ["O", 0.9826, 0.8022, 0.5601], ["O", 0.5862, 0.6141, 0.9836], ["O", 0.2249, 0.9339, 0.6798], ["O", 0.0831, 0.3332, 0.677], ["O", 0.8058, 0.204, 0.9378], ["O", 0.9995, 0.2641, 0.8132], ["O", 0.0014, 0.2237, 0.9391], ["O", 0.1858, 0.6091, 0.5809], ["O", 0.4625, 0.4058, 0.5664], ["O", 0.5545, 0.9335, 0.8677], ["O", 0.7177, 0.7646, 0.6645], ["O", 0.852, 0.8706, 0.7096], ["Si", 0.6015, 0.0658, 0.6954], ["Si", 0.5905, 0.2787, 0.7321], ["Si", 0.438, 0.8225, 0.5135], ["O", 0.4876, 0.8115, 0.9473], ["Si", 0.9223, 0.8572, 0.5215], ["O", 0.7367, 0.5628, 0.6507], ["O", 0.2735, 0.754, 0.7878], ["Si", 0.8845, 0.7292, 0.8237], ["O", 0.4627, 0.2431, 0.7364], ["O", 0.8841, 0.4195, 0.9727], ["Si", 0.6401, 0.6603, 0.6528], ["O", 0.8601, 0.5546, 0.9078], ["O", 0.7649, 0.9671, 0.7625], ["O", 0.3728, 0.6912, 0.8576], ["O", 0.8595, 0.3532, 0.7662], ["O", 0.4091, 0.0925, 0.845], ["O", 0.4044, 0.4491, 0.7098], ["O", 0.7437, 0.973, 0.8424], ["Si", 0.8352, 0.2098, 0.6068], ["Si", 0.2653, 0.4656, 0.8289], ["O", 0.4858, 0.5703, 0.9124], ["O", 0.9971, 0.4781, 0.8117], ["O", 0.5787, 0.2559, 0.9439], ["O", 0.2142, 0.4011, 0.561], ["O", 0.2696, 0.0314, 0.623], ["O", 0.1459, 0.6432, 0.9029], ["O", 0.7866, 0.2673, 0.829], ["B", 0.7699, 0.9358, 0.7242], ["Si", 0.8488, 0.7864, 0.6725], ["Si", 0.0631, 0.2327, 0.6478], ["Si", 0.0297, 0.954, 0.9045], ["Si", 0.2371, 0.4809, 0.4699], ["Si", 0.1544, 0.7626, 0.7672], ["O", 0.5535, 0.5939, 0.839], ["O", 0.7134, 0.902, 0.9175], ["O", 0.0112, 0.9088, 0.4914], ["O", 0.1379, 0.8519, 0.6131], ["O", 0.9152, 0.1637, 0.8785], ["Si", 0.6776, 0.1694, 0.9376], ["O", 0.3283, 0.7756, 0.4938], ["Si", 0.3753, 0.877, 0.9415], ["O", 0.0971, 0.5454, 0.6979], ["Si", 0.8284, 0.555, 0.686], ["Si", 0.5986, 0.5773, 0.9376], ["O", 0.4978, 0.419, 0.6414]]}, "structure_after_r2scan": {"lattice_angstrom": [[12.219, 0.0, 0.0], [0.0, 12.219, 0.0], [0.0, 0.0, 34.302]], "sites_fractional": [["In", 0.0077, 0.0125, 0.4498], ["In", 0.2771, 0.2494, 0.4396], ["In", 0.0172, 0.4904, 0.425], ["In", 0.2517, 0.7306, 0.4435], ["In", 0.4972, 0.9756, 0.4479], ["In", 0.8364, 0.2631, 0.4605], ["In", 0.5133, 0.4709, 0.4413], ["In", 0.7465, 0.718, 0.4535], ["As", 0.1367, 0.3491, 0.3874], ["As", 0.3986, 0.1161, 0.4009], ["As", 0.134, 0.8798, 0.405], ["As", 0.3941, 0.621, 0.4002], ["As", 0.6568, 0.3565, 0.4034], ["As", 0.8671, 0.1162, 0.4037], ["As", 0.6368, 0.8622, 0.4065], ["As", 0.8756, 0.6301, 0.3991], ["In", 0.9861, 0.2355, 0.3542], ["In", 0.2532, 0.0005, 0.3569], ["In", 0.0061, 0.7586, 0.3573], ["In", 0.2581, 0.5056, 0.3557], ["In", 0.5157, 0.26, 0.3567], ["In", 0.7428, 0.995, 0.3572], ["In", 0.5052, 0.7535, 0.3565], ["In", 0.7476, 0.4985, 0.3565], ["As", 0.125, 0.125, 0.3117], ["As", 0.375, 0.375, 0.3117], ["As", 0.125, 0.625, 0.3117], ["As", 0.375, 0.875, 0.3117], ["As", 0.625, 0.125, 0.3117], ["As", 0.875, 0.375, 0.3117], ["As", 0.625, 0.625, 0.3117], ["As", 0.875, 0.875, 0.3117], ["In", 0.0, 0.0, 0.2672], ["In", 0.25, 0.25, 0.2672], ["In", 0.0, 0.5, 0.2672], ["In", 0.25, 0.75, 0.2672], ["In", 0.5, 0.0, 0.2672], ["In", 0.75, 0.25, 0.2672], ["In", 0.5, 0.5, 0.2672], ["In", 0.75, 0.75, 0.2672], ["As", 0.125, 0.375, 0.2226], ["As", 0.375, 0.125, 0.2226], ["As", 0.125, 0.875, 0.2226], ["As", 0.375, 0.625, 0.2226], ["As", 0.625, 0.375, 0.2226], ["As", 0.875, 0.125, 0.2226], ["As", 0.625, 0.875, 0.2226], ["As", 0.875, 0.625, 0.2226], ["In", 0.0, 0.25, 0.1781], ["In", 0.25, 0.0, 0.1781], ["In", 0.0, 0.75, 0.1781], ["In", 0.25, 0.5, 0.1781], ["In", 0.5, 0.25, 0.1781], ["In", 0.75, 0.0, 0.1781], ["In", 0.5, 0.75, 0.1781], ["In", 0.75, 0.5, 0.1781], ["As", 0.125, 0.125, 0.1336], ["As", 0.375, 0.375, 0.1336], ["As", 0.125, 0.625, 0.1336], ["As", 0.375, 0.875, 0.1336], ["As", 0.625, 0.125, 0.1336], ["As", 0.875, 0.375, 0.1336], ["As", 0.625, 0.625, 0.1336], ["As", 0.875, 0.875, 0.1336], ["In", 0.9974, 0.0034, 0.0889], ["In", 0.2448, 0.2582, 0.0889], ["In", 0.9903, 0.5076, 0.0877], ["In", 0.2384, 0.7626, 0.0882], ["In", 0.4899, 0.008, 0.0901], ["In", 0.7476, 0.2535, 0.09], ["In", 0.4948, 0.5039, 0.0885], ["In", 0.7486, 0.7495, 0.089], ["As", 0.1141, 0.3789, 0.0441], ["As", 0.3733, 0.1372, 0.0445], ["As", 0.1084, 0.8823, 0.0394], ["As", 0.3742, 0.6436, 0.0465], ["As", 0.6142, 0.3661, 0.0457], ["As", 0.8829, 0.1416, 0.0448], ["As", 0.6143, 0.8761, 0.0499], ["As", 0.8554, 0.6209, 0.0405], ["In", 0.9766, 0.2823, 0.9948], ["In", 0.2281, 0.0328, 0.0022], ["In", 0.9808, 0.7468, 0.9962], ["In", 0.2326, 0.5285, 0.0098], ["In", 0.5243, 0.2192, 0.9977], ["In", 0.7499, 0.0022, 0.0141], ["In", 0.5067, 0.7572, 0.9996], ["In", 0.7263, 0.4843, 0.9973], ["Si", 0.1768, 0.63, 0.7016], ["O", 0.8497, 0.6416, 0.7845], ["O", 0.6571, 0.4387, 0.5502], ["O", 0.549, 0.0875, 0.6547], ["O", 0.7819, 0.7, 0.8554], ["O", 0.9122, 0.8097, 0.6365], ["O", 0.341, 0.9262, 0.9821], ["O", 0.3693, 0.6119, 0.6059], ["Si", 0.9069, 0.4403, 0.926], ["Si", 0.117, 0.1641, 0.9297], ["Si", 0.9674, 0.4268, 0.5174], ["O", 0.631, 0.5967, 0.4704], ["O", 0.8772, 0.8435, 0.8087], ["O", 0.6532, 0.096, 0.8968], ["O", 0.4782, 0.0221, 0.7223], ["O", 0.0917, 0.8581, 0.7889], ["O", 0.1887, 0.0158, 0.8269], ["O", 0.1787, 0.1716, 0.9714], ["O", 0.1037, 0.1129, 0.6666], ["O", 0.5922, 0.3678, 0.7044], ["O", 0.898, 0.9638, 0.9222], ["O", 0.8565, 0.7477, 0.9266], ["Si", 0.7458, 0.5689, 0.7721], ["Si", 0.2858, 0.0987, 0.8154], ["O", 0.21, 0.188, 0.4914], ["O", 0.8855, 0.6541, 0.6866], ["O", 0.6497, 0.0936, 0.9779], ["O", 0.0559, 0.5227, 0.5247], ["O", 0.3028, 0.1233, 0.6947], ["O", 0.5106, 0.5751, 0.5253], ["O", 0.4577, 0.546, 0.7701], ["B", 0.8836, 0.2284, 0.91], ["O", 0.0215, 0.3072, 0.5287], ["O", 0.8799, 0.3392, 0.8984], ["O", 0.1421, 0.377, 0.475], ["Si", 0.3498, 0.4982, 0.7493], ["O", 0.1811, 0.3733, 0.8546], ["O", 0.6634, 0.6604, 0.9144], ["O", 0.1442, 0.7484, 0.7203], ["Si", 0.0249, 0.4197, 0.7021], ["Si", 0.5357, 0.4429, 0.5322], ["O", 0.3391, 0.2731, 0.6088], ["Si", 0.2269, 0.3411, 0.6032], ["O", 0.9653, 0.9795, 0.595], ["O", 0.902, 0.4396, 0.685], ["Si", 0.659, 0.9731, 0.8805], ["O", 0.0143, 0.9411, 0.8585], ["B", 0.6072, 0.1572, 0.6312], ["O", 0.1762, 0.8131, 0.8594], ["Si", 0.2382, 0.8873, 0.6335], ["Si", 0.127, 0.5513, 0.9391], ["Si", 0.4157, 0.9698, 0.8637], ["Si", 0.9695, 0.3591, 0.7846], ["O", 0.2827, 0.4334, 0.7836], ["O", 0.8482, 0.9538, 0.5391], ["Si", 0.8119, 0.9582, 0.8048], ["O", 0.4378, 0.7864, 0.5608], ["Si", 0.0535, 0.581, 0.8157], ["Si", 0.175, 0.5155, 0.5456], ["O", 0.8453, 0.1174, 0.5732], ["O", 0.3607, 0.9638, 0.9064], ["O", 0.063, 0.8301, 0.9237], ["O", 0.4715, 0.7483, 0.7951], ["O", 0.0426, 0.3754, 0.7463], ["O", 0.1767, 0.211, 0.8916], ["O", 0.5387, 0.7484, 0.4953], ["Si", 0.5034, 0.4506, 0.6849], ["O", 0.3605, 0.8892, 0.8324], ["Si", 0.1653, 0.7637, 0.903], ["O", 0.3163, 0.0848, 0.7701], ["O", 0.8264, 0.7625, 0.502], ["O", 0.2745, 0.5907, 0.7298], ["O", 0.5547, 0.2299, 0.6072], ["O", 0.2357, 0.4493, 0.6314], ["Si", 0.8875, 0.1833, 0.8326], ["O", 0.2399, 0.4948, 0.952], ["O", 0.0721, 0.6422, 0.7747], ["O", 0.7865, 0.3129, 0.5906], ["O", 0.765, 0.2787, 0.5127], ["O", 0.2701, 0.7824, 0.93], ["O", 0.6449, 0.1609, 0.7176], ["O", 0.927, 0.2087, 0.6374], ["O", 0.214, 0.6516, 0.657], ["Si", 0.7398, 0.3402, 0.7945], ["O", 0.4529, 0.9393, 0.5022], ["O", 0.333, 0.4157, 0.4482], ["O", 0.8641, 0.4543, 0.5435], ["O", 0.1031, 0.0337, 0.9221], ["O", 0.1659, 0.5721, 0.4459], ["Si", 0.9963, 0.8507, 0.6022], ["O", 0.9259, 0.4178, 0.4712], ["Si", 0.0981, 0.2561, 0.4941], ["B", 0.8867, 0.0156, 0.5693], ["O", 0.0907, 0.6207, 0.9793], ["Si", 0.2217, 0.0531, 0.6672], ["Si", 0.5305, 0.6314, 0.7946], ["O", 0.3482, 0.8151, 0.627], ["O", 0.9855, 0.6711, 0.8411], ["O", 0.5419, 0.5794, 0.6828], ["B", 0.1965, 0.2644, 0.8574], ["Si", 0.3595, 0.7646, 0.8192], ["Si", 0.7654, 0.3656, 0.5482], ["O", 0.6596, 0.4609, 0.9431], ["Si", 0.8149, 0.8706, 0.9374], ["O", 0.2644, 0.5346, 0.5108], ["O", 0.7547, 0.5282, 0.7279], ["O", 0.5207, 0.382, 0.4915], ["O", 0.1754, 0.5639, 0.8319], ["Si", 0.787, 0.6594, 0.8999], ["O", 0.0078, 0.1855, 0.469], ["O", 0.8823, 0.0702, 0.8075], ["Si", 0.1187, 0.9066, 0.8318], ["O", 0.645, 0.6528, 0.774], ["Si", 0.4617, 0.3241, 0.606], ["O", 0.8252, 0.8707, 0.9844], ["O", 0.7186, 0.1508, 0.6335], ["O", 0.6277, 0.2973, 0.7756], ["Si", 0.4289, 0.7304, 0.6034], ["O", 0.6771, 0.9555, 0.6993], ["Si", 0.3852, 0.1141, 0.7316], ["O", 0.5512, 0.7019, 0.6204], ["Si", 0.4388, 0.5775, 0.8677], ["Si", 0.2482, 0.5778, 0.6202], ["B", 0.5612, 0.6393, 0.4984], ["O", 0.038, 0.4598, 0.9275], ["O", 0.7232, 0.4702, 0.8032], ["O", 0.2376, 0.2179, 0.8245], ["O", 0.3652, 0.4746, 0.8542], ["O", 0.1268, 0.2577, 0.6098], ["O", 0.9722, 0.7911, 0.5604], ["O", 0.5793, 0.6117, 0.983], ["O", 0.215, 0.9226, 0.6795], ["O", 0.0756, 0.3231, 0.6766], ["O", 0.7992, 0.1995, 0.9376], ["O", 0.9878, 0.2538, 0.8128], ["O", 0.9963, 0.2186, 0.9385], ["O", 0.1732, 0.5997, 0.5815], ["O", 0.4585, 0.3918, 0.5656], ["O", 0.5401, 0.9338, 0.8677], ["O", 0.7056, 0.7491, 0.6656], ["O", 0.84, 0.858, 0.7096], ["Si", 0.5892, 0.0526, 0.6984], ["Si", 0.5779, 0.2653, 0.7339], ["Si", 0.431, 0.8122, 0.5146], ["O", 0.4797, 0.8081, 0.9447], ["Si", 0.9123, 0.8454, 0.5217], ["O", 0.7255, 0.548, 0.651], ["O", 0.2633, 0.7414, 0.7883], ["Si", 0.8728, 0.7182, 0.8219], ["O", 0.4505, 0.2286, 0.7384], ["O", 0.8768, 0.414, 0.9724], ["Si", 0.6285, 0.6447, 0.6539], ["O", 0.8512, 0.548, 0.9081], ["O", 0.7537, 0.956, 0.7624], ["O", 0.365, 0.6862, 0.8579], ["O", 0.8472, 0.343, 0.7665], ["O", 0.392, 0.0872, 0.8439], ["O", 0.394, 0.4337, 0.7112], ["O", 0.7306, 0.9617, 0.8417], ["Si", 0.8219, 0.1984, 0.6092], ["Si", 0.2541, 0.4584, 0.8296], ["O", 0.4762, 0.5631, 0.9125], ["O", 0.9866, 0.4676, 0.8114], ["O", 0.5723, 0.2517, 0.9424], ["O", 0.2066, 0.3935, 0.5604], ["O", 0.259, 0.0185, 0.6223], ["O", 0.1355, 0.6365, 0.9035], ["O", 0.7747, 0.2562, 0.8289], ["B", 0.7579, 0.9227, 0.7243], ["Si", 0.8368, 0.7717, 0.6733], ["Si", 0.0547, 0.223, 0.6474], ["Si", 0.0184, 0.946, 0.9054], ["Si", 0.2322, 0.4763, 0.4701], ["Si", 0.1447, 0.7513, 0.7676], ["O", 0.544, 0.5858, 0.8389], ["O", 0.7005, 0.8961, 0.9166], ["O", 0.9999, 0.8925, 0.4901], ["O", 0.1256, 0.8397, 0.6137], ["O", 0.9055, 0.1564, 0.8782], ["Si", 0.6711, 0.1649, 0.9367], ["O", 0.3191, 0.7695, 0.4952], ["Si", 0.3654, 0.8709, 0.9405], ["O", 0.087, 0.5347, 0.6987], ["Si", 0.8166, 0.5402, 0.6864], ["Si", 0.5894, 0.5707, 0.9374], ["O", 0.4817, 0.4096, 0.6411]]}, "definitions": "The barrier for holes is the channel's valence edge less the insulator's, and that for electrons is the insulator's conduction edge less the channel's. By our own rule, the glass's valence edge passes over one filled level for every 20 anions, which in oxides usually puts it 0.2 to 0.7 eV under the highest, and with nitrogen can put it further. Its conduction edge passes over up to as many empty levels that are spread over fewer than ten atoms.", "run_times": ["r²SCAN and HSE06 on the channel's crystal in our DFT code (8 atoms): 52 s on 16 vCPUs (AMD EPYC).", "melt, quench and vibrations of the glass with PET-MAD, 6 runs (118 atoms): 2,269 to 2,342 s each on 4 vCPUs (AMD EPYC).", "r²SCAN relaxation of the glass in our DFT code, 6 runs (118 atoms): 123 to 298 s each on 16 vCPUs (AMD EPYC).", "levels of the glass in our DFT code, once with HSE06 and twice with dielectric-dependent PBE0, 6 runs (118 atoms): 240 to 403 s each on 16 vCPUs (AMD EPYC, Intel Xeon).", "melt and quench of the insulator on the channel with PET-MAD, 10 runs (274 atoms): 779 to 1,994 s each on 16 vCPUs (AMD EPYC, Intel Xeon).", "r²SCAN relaxation of the stack in our DFT code, 10 runs (274 atoms): 338 to 673 s each on 16 vCPUs (AMD EPYC, Intel Xeon)."]}